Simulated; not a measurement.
{"formula": "Bi2FeGaO6", "space_group": "P1", "property": "spontaneous polarisation and its reversal", "method": {"name": "r²SCAN+U (U = 2.5 eV on Fe), by the Berry phase along a path from a relaxed non-polar structure, at 0 K", "program": "The DFT code, with our own scripts for that structure, the path, the branch and the barrier", "known_error": "In our tests on 22 ferroelectric phases, the polarisation at 0 K was typically 28% from the one measured at finite temperature and usually too high, by half or more in all five with barriers under 5 meV per atom. At worst it was 6.6 times the measured one in SrBi₂Ta₂O₉ and 3.5 times in Sn₂P₂S₆, or 1.9 and 2.3 times other published values, which we took up only after seeing those misses. No measurement tests the barrier or the field."}, "notes": ["The polarisation is the change from the reference, a non-polar structure halfway to the reversed crystal, on the one branch that the Berry phase follows over 10 points of a path from there to the crystal, which are interpolated and not relaxed. It is the charge that this route carries, and one that moves other atoms, or turns whole molecules, can give another size or the opposite sign.", "The components add as vectors along the cell's oblique axes, and so aren't projections.", "The reference was relaxed with its symmetry held, and is given with its own axes, origin and order of sites.", "The shifts of the crystal's sites run from the reference to the crystal, and are measured from the mean of the O atoms.", "The reference is the top of the path. Another route could be easier.", "The ideal field comes from the path's steepest slope of the energy against the polarisation, with the whole crystal turning over at once. Real crystals switch at far lower fields, by moving the walls between domains, if they don't break down first.", "Of six far references that were found, DFT was given only the two that a learned potential, PET-OMat, chose after relaxing each itself. No value here is the potential's.", "References were sought only in the cell of the crystal's magnetic order. An antipolar order that needs a larger cell wasn't tried, and could lie far lower, even below the crystal.", "Where a cation has a lone pair, as Pb, Bi and Sn can, r²SCAN can greatly overstate the polar distortion, as it did in PbTiO₃ and Sn₂P₂S₆.", "The values leave out spin–orbit coupling.", "The remaining notes are on the crystal's structure and ground state.", "In our tests on oxides, the gap in r²SCAN with a U missed measured ones by 0.5 eV on average, and was about as often too wide as too narrow.", "With spin–orbit coupling a gap in r²SCAN+U is usually too narrow, so it needn't be nearer the real one than the gap without.", "r²SCAN+U can choose the wrong magnetic order, or give one to a crystal that really has none."], "caution": "Some of these results are doubtful; see the notes after them.", "structure": {"cell": {"a": 3.812, "b": 5.996, "c": 6.049, "alpha": 75.39, "beta": 87.4, "gamma": 87.63}, "sites": [["Bi", "1a", 0, 0, 0], ["Bi", "1a", -0.0485, 0.5078, 0.5097], ["Fe", "1a", 0.5426, 0.5333, 0.0449], ["Ga", "1a", 0.5436, 0.0289, 0.5475], ["O", "1a", 0.0449, 0.0831, 0.6183], ["O", "1a", 0.0405, 0.6066, 0.1032], ["O", "1a", 0.5599, 0.3389, 0.3614], ["O", "1a", 0.5432, 0.8669, 0.8722], ["O", "1a", 0.5854, 0.8196, 0.3733], ["O", "1a", 0.592, 0.3549, 0.8374]], "relaxed_in": "r²SCAN+U (U = 2.5 eV on Fe)", "starting_structure": "a calculated one from the Materials Project"}, "values": {"spontaneous_polarisation_μC_per_cm2": 153, "switching_barrier_upper_bound_meV_per_atom": 112, "polar_well_depth_upper_bound_meV_per_atom": 112, "ideal_switching_field_upper_bound_MV_per_cm": 24.7, "its_components_along_the_axes_μC_per_cm2": {"a": -44.6, "b": -84.2, "c": -97.1}, "quanta_between_branches_μC_per_cm2": {"a": 45.7, "b": 71.9, "c": 72.6}, "shifts_along_the_polarisation_Å": {"Bi1": 1.02, "Bi2": 1.0, "Fe": 0.61, "Ga": 0.61, "O1": 0.04, "O2": 0.01, "O3": -0.54, "O4": 0.44, "O5": 0.07, "O6": -0.02}, "reference_band_gap_eV": 1.27, "reference_energy_above_the_crystal_meV_per_atom": 112, "reference_structure": {"space_group": "P4/m", "cell": {"a": 5.436, "c": 3.965}, "sites": [["Bi", "2e", 0, 0.5, 0], ["Fe", "1b", 0, 0, 0.5], ["Ga", "1d", 0.5, 0.5, 0.5], ["O", "1a", 0, 0, 0], ["O", "1c", 0.5, 0.5, 0], ["O", "4k", 0.1902, 0.3157, 0.5]]}}, "ground_state": {"method": "r²SCAN+U", "program": "dft", "energy_above_hull_meV_per_atom": 20, "magnetic_order": "antiferromagnetic"}, "notes_on_the_results": {"notes": ["Those differ slightly, which adds to the error of any difference between the runs, and can by itself fail a check.", "The path has a gap at every point that was calculated.", "The search went on to far references, which take a large shear, or a shift of over 1.2 Å for some atom or 0.56 Å as a root mean square. Their paths' values are printed only for comparison, since a real crystal may well not switch by so long a route.", "A far one, in space group P4/m, lies 112 meV per atom above the crystal. Its unrelaxed path's barrier is 492 meV per atom, and it carries 111 μC/cm².", "A far one, in space group P-1, lies 286 meV per atom above the crystal. It gives no polarisation, since its moments aren't the crystal's."]}, "run_times": {"this_property": ["r²SCAN+U relaxation, 8 runs (20 atoms, spin-polarised): from 21 s (180 k-points, 2 steps) to 71 s (48 k-points, 11 steps) on 16 vCPUs, summing to 5.0 min.", "r²SCAN+U single point with band energies, 6 runs (20 atoms, 180 k-points, spin-polarised): from 23 s (bands at 10 k-points) to 59 s (bands at 60 k-points) on 16 vCPUs (Intel Xeon), summing to 4.3 min.", "r²SCAN+U single point with Berry-phase polarisation, 2 runs (20 atoms, 4×4×4 k-mesh, spin-polarised): 62 to 68 s each on 16 vCPUs (Intel Xeon).", "r²SCAN+U single point with Berry-phase polarisation, 20 runs (20 atoms, 4×4×4 k-mesh, spin-polarised): 21 to 41 s each on 16 vCPUs, summing to 11 min.", "The learned potential PET-OMat, screening of polarisation-switching paths (20 atoms, 6 paths): 49 s on 4 vCPUs (AMD EPYC).", "r²SCAN+U single point (20 atoms, 180 k-points, spin-polarised): 44 s on 16 vCPUs (Intel Xeon).", "Together these used 6.2 vCPU-hours."]}}